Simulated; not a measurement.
{"step": "AlH(CH3)F* → Al(CH3)F* + H*", "face": "RuAl(110)", "about": "Part of a network of reactions for the thermal atomic layer deposition of RuAl on itself. The slab was cut from the crystal at rev-vdW-DF2's lattice (a = 2.993 Å), and is 6.3 Å thick, with its lowest 50% of atoms held and Al and Ru outermost. In rev-vdW-DF2 its surface energy is 42% above that of the lowest face that was tried, (100), at chemical potentials midway between those of the film's equilibria with its two neighbouring solids. In rev-vdW-DF2's tests of this slab with Cl, CO and an adatom, a finer k-mesh than the energies' moved an energy of adsorption by up to 0.007 eV (0.4%), a wider cell (where the site was the same) by 0.01 eV (0.6%), and more held layers by 0.05 eV (2.7%), where the percentages are of those energies' mean size. The clean slab has no moment in rev-vdW-DF2, but r²SCAN+rVV10 has a magnetic state that is 1 meV an atom lower, which isn't used.", "method": "Plane-wave PAW DFT in our DFT code. rev-vdW-DF2 made the structures and vibrations, from starts that learned potentials proposed, and r²SCAN+rVV10, optB88-vdW and RPBE are single points on those structures. optB88-vdW is close kin to rev-vdW-DF2, so their agreement shows little, and RPBE has no dispersion, so it binds large fragments too weakly. A star marks what is adsorbed. Each fragment is alone in its cell on a clean face, where a film that grows is crowded and rough. Energies are electronic, with no zero-point energy unless they say so. The slab is Al32Ru32, with its lowest 32 atoms held, in a cell of 1.01 nm² by 25 Å, with a dipole correction. Its k-mesh is 2×2 shifted for structures and 3×3 for energies, which are extrapolated from a Gaussian smearing of 0.2 eV. Each energy had a search for lower electronic states. rev-vdW-DF2's also tested for a magnet, and the other methods have spin only where it found one. Wavenumbers are with the slab held still, so by the reduced mass the stretch of a bond to one of its atoms is too low, by up to about half where that atom is much the lighter. Reactants and products are each at their lowest found, and apart, from runs that aren't among those timed here. Free molecules and solids were relaxed in rev-vdW-DF2 too, in cells and meshes of their own, and each method has one cutoff for them and the slab. Atoms count as bonded within 1.22 times the sum of their covalent radii plus 0.1 Å, and hollows of different stacking aren't told apart.", "search": "The learned potential PET-MAD began 18 scans and 40 guesses with the bonds half made, and refined the lowest, which it also tried at 24 other places. Another learned potential climbed from 32 copies of the lowest tops. DFT tried 2 of the lowest paths, and a lower one may exist. Moves between sites and conformers are taken to be faster than the step. One calculator jumped between all these structures, which is the likely cause of any warning on its trajectory's energy.", "known_errors": ["Against 15 barriers of small molecules on Ru, Rh, Ir and NiAl, derived from measurements (three are those of functionals that match molecular beams, one of them RPBE), the mean absolute error was 0.41 eV (46% of the mean size) in rev-vdW-DF2, 0.50 (55%) in r²SCAN+rVV10, 0.35 (39%) in optB88-vdW and 0.16 (18%) in RPBE. On average rev-vdW-DF2 put the 7 from the gas 0.56 eV (77%) too low, the 5 splittings on the surface 0.29 eV (31%) too low and the 3 recombinations 0.28 eV (22%) too high. In rev-vdW-DF2, 29 differences between them of over 0.2 eV (0.87 on average) were 58% off, and 86% had the right sign. So rev-vdW-DF2 missed our pass mark (0.2 eV and 25%, with differences under 50% off and 85% right in sign). RPBE met it. Trends between faces are barely tested. No measured case had a halogen, a precursor or a large ligand, or was on Mo or a silicide.", "In all 26 whole reactions that were checked against tabulated enthalpies (of metal halides, carbonyls and RuO₄), all four methods put the way from the gaseous precursor to the film too far uphill, by a mean 1.6 to 1.9 eV a molecule (47% to 57% of the mean size). Their spread doesn't show this error, and how it's shared among the steps is unknown.", "A random 162 steps were searched again on PET-MAD alone, about three times as hard and from another seed. In rev-vdW-DF2 its top was over 0.1 eV lower (about 14% of a typical barrier) in 24, and that much higher in 11. Only 10 of the lower ones were converged saddles that lead to the products, and those were at most 0.5 eV lower.", "As a test of the program alone, VASP made r²SCAN+rVV10 single points on the same structures for 1099 steps of smaller fragments without spin. Its barriers differed from our DFT code's by a mean 0.004 eV (0.6% of their mean size), and by at most 0.03."], "outcome": "The top is a saddle that was converged on DFT's forces, with a negative curvature along its mode. DFT relaxations from its two sides gave the structures before and after it. Those could stop at 0.05 eV/Å, so either may be a shelf and no true minimum.", "top_above_the_reactants_eV": {"rev-vdW-DF2": 0.09, "r²SCAN+rVV10": 0.1, "optB88-vdW": 0.11, "RPBE": 0.09, "range": "0.02 eV, of values near zero (0.02 eV without RPBE)"}, "top_above_the_free_molecule_eV": {"rev-vdW-DF2": -2.69, "r²SCAN+rVV10": -3.03, "optB88-vdW": -2.61, "RPBE": -1.99, "range": "1.04 eV, 40% of their mean size (0.42 eV without RPBE)", "signs": "agree"}, "reaction_energy_eV": {"rev-vdW-DF2": 0.1, "r²SCAN+rVV10": -0.02, "optB88-vdW": 0.19, "RPBE": 0.16, "range": "0.21 eV, 179% of their mean size (0.21 eV without RPBE)", "signs": "too near zero to tell"}, "rates": {"about": "By transition-state theory, at kT/h over the highest in free energy of the top and the two sides, with no tunnelling, diffusion or count of equivalent paths. Where two fragments meet, a constant is per site, and is to be multiplied by both coverages. The adsorbate's atoms vibrate harmonically on a rigid slab, with imaginary modes and those under 50 cm⁻¹ raised to that, which understates the entropy of what is loosely bound.", "°C": [200, 300, 400], "forward": {"rev-vdW-DF2_zero_point_change_to_the_top_eV": -0.06, "rev-vdW-DF2_prefactor_over_the_top_at_300_°C_per_s": "1.5e+13", "log10_rate_constant_per_s": {"rev-vdW-DF2": [12.0, 12.2, 12.4], "r²SCAN+rVV10": [12.7, 12.8, 12.9], "optB88-vdW": [11.0, 11.4, 11.7], "RPBE": [11.4, 11.7, 12.0], "range": [1.7, 1.4, 1.2], "range_without_RPBE": [1.7, 1.4, 1.2]}}, "backward": {"rev-vdW-DF2_zero_point_change_to_the_top_eV": -0.05, "rev-vdW-DF2_prefactor_over_the_top_at_300_°C_per_s": "1.7e+13", "log10_rate_constant_per_s": {"rev-vdW-DF2": [13.0, 13.1, 13.1], "r²SCAN+rVV10": [12.4, 12.6, 12.8], "optB88-vdW": [13.0, 13.1, 13.1], "RPBE": [13.0, 13.1, 13.1], "range": [0.6, 0.5, 0.3], "range_without_RPBE": [0.6, 0.5, 0.3]}}, "from_the_gas": {"about": "Of an ideal gas that is trapped at every collision, and then either leaves or takes this step, on 15 sites a nm².", "collisions_per_site_and_s_at_10_Pa": [10000.0, 9300.0, 8600.0], "log10_chance_per_collision": {"rev-vdW-DF2": [0.0, 0.0, 0.0], "r²SCAN+rVV10": [0.0, 0.0, 0.0], "optB88-vdW": [0.0, 0.0, 0.0], "RPBE": [0.0, 0.0, 0.0], "range": [0.0, 0.0, 0.0], "range_without_RPBE": [0.0, 0.0, 0.0]}}}, "in_rev-vdW-DF2": {"apart": {"AlH(CH3)F*": "Al to 2 Al and 2 Ru; F to 1 Al; H to 1 Ru", "Al(CH3)F*": "Al to 2 Al and 2 Ru; C to 1 Ru", "H*": "H to 2 Ru"}, "along_the_path": {"before": {"eV_against_the_top_on_the_structures_mesh": -0.08, "parting_Al1–H7_Å": 1.94, "bonded": "Al to 2 Al and 2 Ru; F to 1 Al; H to 1 Ru"}, "top": {"eV_against_the_top_on_the_structures_mesh": 0.0, "parting_Al1–H7_Å": 2.51, "bonded": "Al to 2 Al and 2 Ru; F to 1 Al; H to 1 Ru"}, "after": {"eV_against_the_top_on_the_structures_mesh": -0.06, "parting_Al1–H7_Å": 3.04, "bonded": "Al to 2 Al and 2 Ru; F to 1 Al; H to 2 Ru"}}, "at_the_top": {"bonds_to_the_slab_Å": {"Al1–Ru(s)": [2.48, 2.64], "Al1–Al(s)": [2.73, 3.03], "F6–Al(s)": [1.97], "H7–Ru(s)": [1.68]}, "own_bonds_Å": {"Al1–C2": 1.95, "C2–H3": 1.1, "C2–H4": 1.1, "C2–H5": 1.1, "Al1–F6": 1.83}, "bader_charge_e": 0.13, "bader_charges_e": {"Al1": 2.05, "C2": -0.72, "H3": 0.0, "H4": 0.01, "H5": 0.01, "F6": -0.95, "H7": -0.27}, "work_function_eV": {"clean": 4.91, "with_it": 4.93}, "d_band_centre_of_the_bonded_atoms_when_clean_eV": -0.83, "largest_move_of_a_slab_atom_Å": 0.16, "wavenumbers_cm-1": "418i 67 76 79 120 152 163 216 258 286 478 615 646 663 1165 1392 1397 1663 2932 3007 3018", "structure_Å": "Al1 0.00 0.00 2.02; C2 -0.73 0.32 3.80; H3 -1.60 0.98 3.76; H4 0.03 0.79 4.45; H5 -1.03 -0.62 4.28; F6 1.41 -1.16 2.11; H7 1.59 1.82 1.34; Al(s) -1.90 1.19 -0.01; Al(s) 1.56 -1.25 0.15; Ru(s) 0.70 1.29 0.02; Ru(s) -1.09 -1.26 -0.03"}}, "notes": ["No barrier was sought between the gas and its adsorbed state.", "In optB88-vdW, RPBE the top lies below the reactants or the products, so the barrier is only the rise to the higher of those."], "run_times": ["a search for a fragment's poses with the learned potential PET-MAD (71 atoms): 463 s on 16 vCPUs (AMD EPYC).", "a search for a step's saddles with the learned potential PET-MAD (71 atoms): 723 s on 16 vCPUs (Intel Xeon).", "rev-vdW-DF2 search for a saddle and its ends in our DFT code, with the learned potential PET-MAD choosing the steps, 2 runs (71 atoms): 413 to 445 s each on 16 vCPUs (AMD EPYC, Intel Xeon).", "rev-vdW-DF2 relaxation of a slab in our DFT code (64 atoms): 22 s on 16 vCPUs (AMD EPYC).", "rev-vdW-DF2 single point on a slab in our DFT code, with a search for lower electronic states, 3 runs (64 to 71 atoms): 15 to 615 s each on 16 vCPUs (AMD EPYC, Intel Xeon).", "r²SCAN+rVV10 single point on a slab in our DFT code, with a search for lower electronic states, 2 runs (64 to 71 atoms): 132 to 202 s each on 16 vCPUs (Intel Xeon).", "optB88-vdW single point on a slab in our DFT code, with a search for lower electronic states, 2 runs (64 to 71 atoms): 29 to 63 s each on 16 vCPUs (AMD EPYC, Intel Xeon).", "RPBE single point on a slab in our DFT code, with a search for lower electronic states, 2 runs (64 to 71 atoms): 24 to 60 s each on 16 vCPUs (AMD EPYC, Intel Xeon).", "searches for saddles and their ends with a learned potential, and not DFT (71 atoms): 17 s on one shared H100.", "rev-vdW-DF2 force constants of an adsorbate by finite differences in our DFT code, 2 runs (71 atoms): 173 to 587 s each on 16 vCPUs (AMD EPYC, Intel Xeon)."]}